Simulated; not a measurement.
{"formula": "Ti", "space_group": "P6_3/mmc", "property": "relaxed structure and ground state", "method": {"name": "r²SCAN+D4", "program": "dft", "in_general": "The crystal is relaxed with density functional theory in a plane-wave PAW code, using r²SCAN+D4, with spin. That is r²SCAN, a meta-GGA functional, with the D4 correction for dispersion forces. DFT starts from a learned potential's guess (PET-MAD or PET-OMat) where that lies near the starting structure, and from the starting structure too where the guess goes far. A few collinear magnetic orders are tried wherever a moment survives, and the relaxation keeps the starting symmetry unless such an order lowers it. All this is at 0 K, for perfectly ordered crystals, without zero-point energy, spin–orbit coupling or a Hubbard U. D4 adds an attraction between pairs of atoms, whose strength goes by their elements, their numbers of neighbours and their estimated charges, and a term for triples. For many elements the pairs' strength can change abruptly with the number of neighbours, which put steps of up to 40 meV per atom in the energies of their measured crystals as we scaled the cells. Such steps turned up with Be, Na, Mg, K, Ca, Cr, Mn, Fe, Co, Ni, Rb, Sr, Tc, Ru, Pd, In, Sn, Cs, Ba, Eu, Re, Os, Tl and Pb, though seldom with some of them. Smaller ones, of up to about 7 meV per atom, also turned up with some of the other elements, most often Mo and W."}, "values": {"volume_Å3_per_atom": 17.22, "density_g_per_cm3": 4.62, "formation_energy_eV_per_atom": 0.018, "band_gap_eV": 0.0, "magnetic_order": "none"}, "structure": {"cell": {"a": 2.931, "c": 4.63}, "sites": [["Ti", "2c", "1/3", "2/3", 0.25]], "relaxed_in": "r²SCAN+D4", "starting_structure": "a measured one from the Crystallography Open Database", "before_relaxation": {"space_group": "P6_3/mmc", "cell": {"a": 2.95, "c": 4.686}, "sites": [["Ti", "2c", "1/3", "2/3", 0.25]]}}, "measured": ["Measured at an unlisted temperature: a = 2.950 Å and c = 4.686 Å (Acta Geologica Sinica 87, 1275, 2013; COD 9017383). The relaxed volume is 2.5% smaller."], "notes_on_the_results": {"notes": ["Relaxed Ti: space group P6_3/mmc, 2 atoms in the primitive cell, 17.22 Å³ per atom, 4.62 g/cm³", "Neighbours: Ti has 12 Ti (6 at 2.87 and 6 at 2.93 Å) [anticuboctahedron].", "Formation energy: 0.018 eV per atom, from ω-Ti (space group P6/mmm; r²SCAN+D4 puts this form 18 meV per atom lower than hcp Ti).", "Magnetism: no moments. No lower state came from starting with parallel spins.", "Band gap (r²SCAN+D4): none, so it is a metal. The density of states at the Fermi level, averaged over about 0.1 eV, is 0.81 per eV per atom."]}, "run_times": {"this_calculation": ["r²SCAN+D4 single point, 3 runs (2 atoms): from 1 s (1,764 k-points, light settings) to 6 s (1,764 k-points, spin-polarised, light settings) on 4 vCPUs (AMD EPYC), summing to 9 s.", "r²SCAN+D4 relaxation, 2 runs (2 atoms): 9 s (3,179 k-points, 6 steps) and 11 s (7,406 k-points, 4 steps) on 4 vCPUs (AMD EPYC).", "r²SCAN+D4 single point with band energies (2 atoms, 1,521 k-points, bands at 424 k-points): 3 s on 4 vCPUs (AMD EPYC).", "Together these used 2.1 vCPU-minutes."]}}